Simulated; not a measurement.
{"material": "MoSi₂ on AlAs(110)", "family": "semiconductors under one contact", "design": {"semiconductor": "AlAs", "face": "(110)", "contact": "MoSi2"}, "name": "MoSi₂ on AlAs(110)", "semiconductor": "AlAs", "semiconductor_face": "(110)", "contact": "MoSi2", "contact_structure": "MoSi₂ type", "contact_space_group": "I4/mmm", "spin": "none, so any magnetic order is left out", "terminating_element": null, "segregated_element": null, "method": "Periodic cells of alternating semiconductor and contact, each with two interfaces and its own orientation of the contact, which takes the strain. The learned potential PET-MAD chose each cell's endings and arrangement. Our DFT code then relaxed all but the semiconductor's middle in r²SCAN (PAW, 480 eV). A barrier joins r²SCAN's Fermi level to the bulk's HSE06 band edges through the electrostatic potential in that middle, with spin–orbit coupling in the valence edge. It and the interface energy are means of the cell's two interfaces. The interface energy is against the bulk semiconductor and the strained contact, whose strain energy is the learned potential's, at the chemical potentials given, which are in the middle of any range that is left free, and against the pure element for any added atoms. That with no reservoir has each cell at the potentials that favour it least, of those that the two crystals allow. A relaxation has settled once its forces are under 0.12 eV/Å and the next step promises under 0.03 eV, or once they are under 0.35 eV/Å and two steps have gained under 0.03 eV.", "check_against_measurements": {"summary": "The calculated electron barriers were compared with 84 published values, for cleanly laid metals and a few silicides on 16 semiconductors, and their difference between two semiconductors under one contact was 0.42 eV off (root mean square), or 0.38 eV without two partly finished cases. Diamond, SiC, GaN and ZnO were then set aside, as their barriers had been 0.6 to 1.2 eV off in separate checks of changing the contact, and on the other eleven it was 0.30 eV off, against 0.58 eV for predicting none, with barriers that were 0.16 eV too low on average, and nearly 0.4 eV on ZnS, ZnTe and CdTe. The difference between two contacts on one III–V crystal was worse than predicting none, and so was that between two nitrides or other such compounds on Si or Ge. On Ge, counting a later comparison, six of the seven contacts that were calculated under 0.35 eV measure 0.49 to 0.60. The ordered alloys, InAs, GaSb, AlSb, AlP, BP, BAs, BeTe, CdSe, the polar faces of CdS, compound contacts on any of these but Si and Ge, hole barriers, interface energies and the effect of changing the face are unchecked.", "properties": {"electron barrier": {"bar": "missed, with an error in a change of 0.42 eV, against a bar of 0.40 and 1.50 for predicting no change, once two partly finished cases are counted", "least_change_taken_as_resolved": "0.45 eV"}}, "failed": {"a barrier's change between two contacts on one III–V crystal": "an error in a change of 0.22 eV, against a bar of 0.40 and 0.17 for predicting no change", "a barrier's change between two nitrides or other such compounds on Si or Ge": "an error in a change of 0.36 eV, against a bar of 0.40 and 0.26 for predicting no change"}}, "notes": ["arsenic's chemical potential is against its layers as r²SCAN relaxed them, which lie much further apart than in grey arsenic", "every interface is clean and at 0 K; the search lets the outer 3 to 4 Å of each crystal mix, which for a reactive metal can take up most or all of the contact, as that may be only 11 Å thick", "the search is short and can miss the lowest arrangement, and the barriers have no image lowering or band bending", "the k-mesh is shifted to leave out the zone's centre, so states at a band's very edge aren't sampled; a negative barrier means that the Fermi level lies in the band, and its size is rough", "VASP supplied the band edges' small steps from the k-mesh to the true extrema, and the spin–orbit shift"], "electron_barrier_eV": 0.92, "hole_barrier_eV": 1.07, "hse06_band_gap_eV": 1.99, "interface_energy_J_per_m2": 1.93, "interface_energy_with_no_reservoir_J_per_m2": 2.18, "values_are": "means over the cells", "cells_without_a_result": 0, "barrier_standard_error_eV": 0.08, "barrier_standard_error_is": "from these cells' scatter", "chemical_potentials_against_the_elements_eV": {"Al": -0.63, "As": -0.63, "Mo": -0.71, "Si": -0.35}, "cells": [{"contact_face": "(001)", "contact_strains_percent": [2.4, -3.5], "area_angstrom2": 91.1, "formula": "Al60As61Mo36Si55", "electron_barrier_eV": 0.73, "hole_barrier_eV": 1.26, "interface_energy_J_per_m2": 1.91, "k_mesh": [4, 4, 1], "largest_force_eV_per_angstrom": 0.078, "relaxation_settled": true, "thickest_mixed_layer_angstrom": 0.0, "contact_atoms": 91, "contact_atoms_over_3.6_angstrom_from_the_semiconductors": 55, "structure_from_the_learned_potential": {"lattice_angstrom": [[8.028, 5.676, 0.0], [-8.028, 5.676, 0.0], [5.304, -0.99, 43.477]], "species": ["Si", "Si", "Si", "Si", "Si", "Si", "Si", "Si", "Si", "Si", "Si", "Si", "Si", "Si", "Si", "Si", "Si", "Si", "Mo", "Mo", "Mo", "Mo", "Mo", "Mo", "Mo", "Mo", "Mo", "As", "As", "As", "Al", "Al", "Al", "As", "Al", "As", "Al", "Al", "Al", "Al", "As", "As", "As", "As", "As", "Al", "As", "As", "As", "Al", "Al", "Al", "Al", "Al", "Al", "Al", "As", "As", "As", "As", "Al", "As", "Al", "As", "Al", "As", "Al", "As", "Al", "As", "Al", "As", "Al", "As", "Al", "As", "Al", "As", "Al", "As", "Al", "As", "Al", "As", "Al", "As", "Al", "As", "Al", "As", "Al", "As", "Al", "As", "Al", "As", "Al", "As", "Al", "As", "Al", "As", "Al", "As", "Al", "As", "Al", "As", "Al", "As", "Al", "As", "Al", "As", "Al", "As", "As", "As", "As", "As", "Al", "Al", "Al", "Al", "Al", "Al", "Al", "As", "As", "As", "Al", "As", "As", "As", "As", "As", "Al", "Al", "Al", "Al", "As", "Al", "As", "Al", "Al", "Al", "As", "As", "Si", "Mo", "Mo", "Mo", "Mo", "Mo", "Mo", "Mo", "Mo", "Mo", "Si", "Si", "Si", "Si", "Si", "Si", "Si", "Si", "Si", "Si", "Si", "Si", "Si", "Si", "Si", "Si", "Si", "Si", "Mo", "Mo", "Mo", "Mo", "Mo", "Mo", "Mo", "Mo", "Mo", "Si", "Si", "Si", "Si", "Si", "Si", "Si", "Si", "Si", "Si", "Si", "Si", "Si", "Si", "Si", "Si", "Si", "Si", "Mo", "Mo", "Mo", "Mo", "Mo", "Mo", "Mo", "Mo", "Mo"], "cartesian_positions_angstrom": [[1.451, 4.078, -18.475], [-5.695, 5.332, -18.474], [-1.239, 5.962, -18.473], [-3.008, 3.446, -18.472], [0.544, 8.492, -18.472], [-3.911, 7.851, -18.472], [-0.339, 1.555, -18.469], [3.23, 6.586, -18.469], [5.906, 4.712, -18.467], [2.774, 8.811, -17.188], [-1.703, 8.196, -17.176], [1.892, 1.86, -17.177], [1.002, 6.277, -17.164], [5.47, 6.91, -17.152], [-0.786, 3.769, -17.111], [3.691, 4.38, -17.108], [-3.466, 5.644, -17.104], [0.107, 10.71, -17.1], [1.467, 4.059, -15.945], [-1.226, 6.036, -15.923], [-3.044, 3.378, -15.922], [0.538, 8.443, -15.918], [5.91, 4.716, -15.914], [-5.698, 5.338, -15.912], [-3.917, 7.827, -15.904], [3.224, 6.642, -15.901], [-0.319, 1.578, -15.898], [2.693, 8.822, -14.479], [-1.763, 8.171, -14.407], [1.009, 6.19, -14.414], [3.689, 4.428, -14.425], [-0.766, 3.913, -14.414], [0.1, 10.73, -14.397], [1.902, 1.859, -14.35], [-3.439, 5.502, -14.334], [5.584, 6.999, -14.279], [2.174, 8.853, -12.003], [-2.159, 2.644, -11.964], [1.961, 2.705, -11.973], [-1.94, 8.661, -11.973], [-0.119, 3.975, -12.004], [0.062, 10.088, -11.994], [3.933, 4.161, -11.982], [-3.794, 4.498, -11.96], [2.005, 7.123, -10.2], [-0.014, 5.654, -10.159], [-1.938, 7.154, -10.043], [5.951, 6.997, -9.951], [-5.997, 7.052, -9.951], [3.94, 5.635, -10.029], [0.006, 11.387, -9.955], [-3.926, 5.749, -9.92], [2.008, 8.472, -8.073], [-2.001, 2.846, -8.014], [-1.985, 8.537, -8.006], [1.991, 2.854, -7.999], [0.002, 4.29, -8.08], [3.999, 4.24, -8.018], [-4.011, 4.234, -8.01], [0.024, 9.918, -8.007], [-4.014, 5.676, -6.021], [2.007, 7.095, -6.021], [0.0, 0.0, -6.021], [-2.007, 7.095, -6.021], [0.0, 5.676, -6.021], [-2.007, 1.419, -6.021], [4.014, 5.676, -6.021], [2.007, 1.419, -6.021], [-2.007, 8.514, -4.014], [-4.014, 4.257, -4.014], [2.007, 2.838, -4.014], [0.0, 9.934, -4.014], [2.007, 8.514, -4.014], [0.0, 4.257, -4.014], [-2.007, 2.838, -4.014], [4.014, 4.257, -4.014], [0.0, 0.0, -2.007], [-2.007, 7.095, -2.007], [4.014, 5.676, -2.007], [2.007, 1.419, -2.007], [-4.014, 5.676, -2.007], [2.007, 7.095, -2.007], [0.0, 5.676, -2.007], [-2.007, 1.419, -2.007], [2.007, 2.838, 0.0], [0.0, 9.934, 0.0], [-2.007, 2.838, 0.0], [4.014, 4.257, 0.0], [-2.007, 8.514, 0.0], [-4.014, 4.257, 0.0], [2.007, 8.514, 0.0], [0.0, 4.257, 0.0], [4.014, 5.676, 2.007], [2.007, 1.419, 2.007], [0.0, 5.676, 2.007], [-2.007, 1.419, 2.007], [0.0, 0.0, 2.007], [-2.007, 7.095, 2.007], [-4.014, 5.676, 2.007], [2.007, 7.095, 2.007], [-2.007, 2.838, 4.014], [4.014, 4.257, 4.014], [2.007, 8.514, 4.014], [0.0, 4.257, 4.014], [2.007, 2.838, 4.014], [0.0, 9.934, 4.014], [-2.007, 8.514, 4.014], [-4.014, 4.257, 4.014], [0.0, 5.676, 6.021], [-2.007, 1.419, 6.021], [-4.014, 5.676, 6.021], [2.007, 7.095, 6.021], [4.014, 5.676, 6.021], [2.007, 1.419, 6.021], [0.0, 0.0, 6.021], [-2.007, 7.095, 6.021], [0.0, 9.911, 8.01], [4.028, 4.242, 8.008], [-0.019, 4.243, 8.023], [-4.017, 4.28, 8.072], [2.022, 2.86, 8.004], [-2.025, 2.849, 8.003], [2.006, 8.515, 8.02], [-2.01, 8.48, 8.064], [0.075, 11.422, 9.922], [4.002, 5.703, 9.961], [-0.079, 5.63, 10.039], [6.028, 7.041, 9.954], [1.93, 7.004, 9.973], [-5.964, 7.148, 10.034], [-4.036, 5.656, 10.135], [-2.014, 7.123, 10.182], [0.207, 10.178, 11.97], [-0.09, 4.134, 11.985], [4.057, 4.395, 11.995], [-4.119, 4.008, 12.015], [2.062, 2.958, 11.976], [-2.069, 2.694, 11.974], [-1.851, 8.854, 11.986], [1.854, 8.34, 11.988], [1.511, 6.949, 14.293], [0.53, 11.149, 14.349], [-2.153, 1.827, 14.355], [4.075, 5.002, 14.405], [-0.382, 4.407, 14.42], [-4.796, 3.906, 14.416], [2.22, 2.437, 14.41], [-1.374, 8.767, 14.463], [-3.058, 6.117, 14.731], [3.645, 7.211, 15.901], [0.052, 2.115, 15.908], [-0.828, 6.601, 15.912], [6.302, 5.293, 15.918], [1.852, 4.667, 15.919], [0.928, 9.018, 15.923], [-3.516, 8.399, 15.93], [-5.296, 5.985, 15.954], [-2.591, 3.992, 15.975], [4.076, 4.987, 17.105], [-7.53, 5.602, 17.116], [-0.364, 4.337, 17.118], [-4.854, 3.714, 17.13], [1.408, 6.866, 17.156], [2.268, 2.476, 17.185], [-2.166, 1.808, 17.188], [-1.281, 8.772, 17.192], [-3.058, 6.232, 17.216], [1.848, 4.668, 18.476], [3.626, 7.185, 18.479], [0.058, 2.134, 18.482], [0.958, 9.079, 18.481], [6.3, 5.287, 18.483], [-0.821, 6.545, 18.483], [-3.515, 8.458, 18.486], [-5.308, 5.914, 18.493], [-2.609, 4.023, 18.499], [2.287, 2.455, 19.807], [4.071, 4.977, 19.791], [-2.171, 1.819, 19.809], [-3.062, 6.238, 19.8], [-1.279, 8.757, 19.803], [-7.527, 5.603, 19.796], [-0.382, 4.344, 19.794], [1.398, 6.869, 19.8], [-4.847, 3.713, 19.8], [1.843, 4.661, 21.081], [3.626, 7.182, 21.08], [-2.615, 4.03, 21.084], [-3.509, 8.446, 21.084], [6.301, 5.29, 21.082], [0.06, 2.136, 21.08], [-0.831, 6.551, 21.081], [0.952, 9.074, 21.082], [-5.294, 5.922, 21.082], [2.29, 2.453, 22.409], [4.071, 4.976, 22.407], [-2.172, 1.823, 22.408], [-3.064, 6.238, 22.41], [-1.277, 8.761, 22.409], [-7.523, 5.605, 22.406], [-0.386, 4.344, 22.406], [1.398, 6.868, 22.407], [-4.846, 3.715, 22.408], [-5.293, 5.922, 23.686], [-3.508, 8.446, 23.692], [6.301, 5.292, 23.681], [-2.618, 4.031, 23.696], [-0.833, 6.551, 23.678], [0.954, 9.075, 23.696], [0.057, 2.135, 23.684], [1.84, 4.659, 23.69], [3.623, 7.184, 23.682]]}, "structure_relaxed_in_r2scan": {"lattice_angstrom": [[8.028, 5.676, 0.0], [-8.028, 5.676, 0.0], [5.305, -0.988, 43.483]], "species": ["Si", "Si", "Si", "Si", "Si", "Si", "Si", "Si", "Si", "Si", "Si", "Si", "Si", "Si", "Si", "Si", "Si", "Si", "Mo", "Mo", "Mo", "Mo", "Mo", "Mo", "Mo", "Mo", "Mo", "As", "As", "As", "Al", "Al", "Al", "As", "Al", "As", "Al", "Al", "Al", "Al", "As", "As", "As", "As", "As", "Al", "As", "As", "As", "Al", "Al", "Al", "Al", "Al", "Al", "Al", "As", "As", "As", "As", "Al", "As", "Al", "As", "Al", "As", "Al", "As", "Al", "As", "Al", "As", "Al", "As", "Al", "As", "Al", "As", "Al", "As", "Al", "As", "Al", "As", "Al", "As", "Al", "As", "Al", "As", "Al", "As", "Al", "As", "Al", "As", "Al", "As", "Al", "As", "Al", "As", "Al", "As", "Al", "As", "Al", "As", "Al", "As", "Al", "As", "Al", "As", "Al", "As", "As", "As", "As", "As", "Al", "Al", "Al", "Al", "Al", "Al", "Al", "As", "As", "As", "Al", "As", "As", "As", "As", "As", "Al", "Al", "Al", "Al", "As", "Al", "As", "Al", "Al", "Al", "As", "As", "Si", "Mo", "Mo", "Mo", "Mo", "Mo", "Mo", "Mo", "Mo", "Mo", "Si", "Si", "Si", "Si", "Si", "Si", "Si", "Si", "Si", "Si", "Si", "Si", "Si", "Si", "Si", "Si", "Si", "Si", "Mo", "Mo", "Mo", "Mo", "Mo", "Mo", "Mo", "Mo", "Mo", "Si", "Si", "Si", "Si", "Si", "Si", "Si", "Si", "Si", "Si", "Si", "Si", "Si", "Si", "Si", "Si", "Si", "Si", "Mo", "Mo", "Mo", "Mo", "Mo", "Mo", "Mo", "Mo", "Mo"], "cartesian_positions_angstrom": [[1.447, 4.075, -18.466], [-5.684, 5.318, -18.462], [-1.228, 5.96, -18.457], [-3.01, 3.43, -18.454], [0.548, 8.474, -18.461], [-3.906, 7.842, -18.462], [-0.34, 1.547, -18.461], [3.23, 6.587, -18.462], [5.909, 4.705, -18.456], [2.762, 8.804, -17.174], [-1.717, 8.205, -17.165], [1.896, 1.841, -17.178], [1.019, 6.26, -17.135], [5.476, 6.887, -17.137], [-0.797, 3.761, -17.096], [3.689, 4.362, -17.1], [-3.438, 5.63, -17.083], [0.113, 10.702, -17.087], [1.46, 4.033, -15.924], [-1.202, 6.072, -15.902], [-3.048, 3.328, -15.898], [0.538, 8.426, -15.917], [5.912, 4.716, -15.895], [-5.678, 5.344, -15.887], [-3.941, 7.814, -15.893], [3.219, 6.643, -15.897], [-0.295, 1.581, -15.877], [2.659, 8.816, -14.479], [-1.842, 8.122, -14.375], [1.095, 6.12, -14.344], [3.672, 4.437, -14.437], [-0.801, 3.938, -14.407], [0.122, 10.742, -14.403], [1.902, 1.832, -14.333], [-3.375, 5.475, -14.326], [5.713, 7.039, -14.2], [2.167, 8.836, -12.019], [-2.146, 2.651, -11.951], [1.946, 2.701, -11.979], [-1.971, 8.662, -11.974], [-0.119, 4.0, -12.0], [0.047, 10.081, -12.027], [3.908, 4.182, -12.007], [-3.795, 4.498, -11.973], [1.998, 7.142, -10.182], [-0.019, 5.669, -10.157], [-1.948, 7.162, -10.034], [5.953, 6.993, -9.941], [-6.0, 7.053, -9.949], [3.931, 5.65, -10.041], [0.006, 11.385, -9.979], [-3.933, 5.749, -9.93], [2.006, 8.483, -8.072], [-2.0, 2.848, -8.02], [-1.99, 8.542, -8.011], [1.989, 2.857, -8.005], [0.0, 4.297, -8.076], [3.995, 4.25, -8.023], [-4.011, 4.241, -8.007], [0.019, 9.927, -8.011], [-4.014, 5.676, -6.021], [2.007, 7.095, -6.021], [0.0, 0.0, -6.021], [-2.007, 7.095, -6.021], [0.0, 5.676, -6.021], [-2.007, 1.419, -6.021], [4.014, 5.676, -6.021], [2.007, 1.419, -6.021], [-2.007, 8.514, -4.014], [-4.014, 4.257, -4.014], [2.007, 2.838, -4.014], [0.0, 9.934, -4.014], [2.007, 8.514, -4.014], [0.0, 4.257, -4.014], [-2.007, 2.838, -4.014], [4.014, 4.257, -4.014], [0.0, 0.0, -2.007], [-2.007, 7.095, -2.007], [4.014, 5.676, -2.007], [2.007, 1.419, -2.007], [-4.014, 5.676, -2.007], [2.007, 7.095, -2.007], [0.0, 5.676, -2.007], [-2.007, 1.419, -2.007], [2.007, 2.838, 0.0], [0.0, 9.934, 0.0], [-2.007, 2.838, 0.0], [4.014, 4.257, 0.0], [-2.007, 8.514, 0.0], [-4.014, 4.257, 0.0], [2.007, 8.514, 0.0], [0.0, 4.257, 0.0], [4.014, 5.676, 2.007], [2.007, 1.419, 2.007], [0.0, 5.676, 2.007], [-2.007, 1.419, 2.007], [0.0, 0.0, 2.007], [-2.007, 7.095, 2.007], [-4.014, 5.676, 2.007], [2.007, 7.095, 2.007], [-2.007, 2.838, 4.014], [4.014, 4.257, 4.014], [2.007, 8.514, 4.014], [0.0, 4.257, 4.014], [2.007, 2.838, 4.014], [0.0, 9.934, 4.014], [-2.007, 8.514, 4.014], [-4.014, 4.257, 4.014], [0.0, 5.676, 6.021], [-2.007, 1.419, 6.021], [-4.014, 5.676, 6.021], [2.007, 7.095, 6.021], [4.014, 5.676, 6.021], [2.007, 1.419, 6.021], [0.0, 0.0, 6.021], [-2.007, 7.095, 6.021], [-0.003, 9.913, 8.006], [4.024, 4.247, 8.01], [-0.022, 4.252, 8.027], [-4.017, 4.292, 8.074], [2.016, 2.862, 8.011], [-2.027, 2.855, 8.006], [2.008, 8.52, 8.023], [-2.014, 8.481, 8.073], [0.067, 11.42, 9.929], [3.999, 5.704, 9.975], [-0.086, 5.646, 10.051], [6.025, 7.042, 9.942], [1.93, 7.006, 9.96], [-5.972, 7.149, 10.028], [-4.041, 5.66, 10.152], [-2.025, 7.134, 10.185], [0.206, 10.178, 11.978], [-0.118, 4.153, 12.001], [4.038, 4.392, 12.017], [-4.115, 4.02, 12.026], [2.032, 2.96, 11.974], [-2.078, 2.672, 11.98], [-1.862, 8.842, 12.008], [1.868, 8.335, 11.983], [1.661, 6.972, 14.198], [0.56, 11.135, 14.337], [-2.134, 1.77, 14.325], [4.084, 5.045, 14.393], [-0.397, 4.402, 14.426], [-4.825, 3.892, 14.425], [2.122, 2.433, 14.388], [-1.389, 8.766, 14.457], [-3.001, 6.1, 14.689], [3.676, 7.216, 15.881], [0.025, 2.109, 15.901], [-0.823, 6.614, 15.878], [6.317, 5.286, 15.885], [1.855, 4.676, 15.889], [0.927, 8.976, 15.881], [-3.538, 8.401, 15.9], [-5.28, 6.025, 15.914], [-2.592, 3.946, 15.97], [4.079, 4.985, 17.092], [-7.51, 5.593, 17.098], [-0.365, 4.323, 17.116], [-4.86, 3.711, 17.113], [1.424, 6.854, 17.138], [2.249, 2.495, 17.174], [-2.158, 1.771, 17.193], [-1.296, 8.768, 17.171], [-3.037, 6.211, 17.167], [1.848, 4.67, 18.464], [3.631, 7.182, 18.471], [0.062, 2.125, 18.473], [0.955, 9.062, 18.462], [6.308, 5.274, 18.471], [-0.822, 6.543, 18.466], [-3.514, 8.436, 18.465], [-5.296, 5.916, 18.468], [-2.611, 4.025, 18.48], [2.295, 2.447, 19.795], [4.076, 4.968, 19.766], [-2.169, 1.812, 19.802], [-3.064, 6.234, 19.786], [-1.272, 8.748, 19.787], [-7.526, 5.594, 19.771], [-0.375, 4.338, 19.774], [1.399, 6.865, 19.784], [-4.842, 3.71, 19.777], [1.847, 4.653, 21.078], [3.63, 7.175, 21.075], [-2.611, 4.02, 21.077], [-3.506, 8.44, 21.077], [6.306, 5.282, 21.077], [0.063, 2.129, 21.076], [-0.83, 6.544, 21.075], [0.954, 9.069, 21.075], [-5.292, 5.92, 21.075], [2.291, 2.444, 22.418], [4.075, 4.971, 22.417], [-2.167, 1.816, 22.417], [-3.061, 6.23, 22.416], [-1.275, 8.749, 22.416], [-7.522, 5.598, 22.414], [-0.382, 4.338, 22.414], [1.4, 6.861, 22.415], [-4.844, 3.709, 22.414], [-5.29, 5.915, 23.701], [-3.503, 8.439, 23.718], [6.299, 5.285, 23.695], [-2.616, 4.026, 23.721], [-0.829, 6.542, 23.688], [0.96, 9.068, 23.717], [0.067, 2.129, 23.697], [1.842, 4.653, 23.714], [3.63, 7.176, 23.694]]}}, {"contact_face": "(110)", "contact_strains_percent": [2.4, 0.5], "area_angstrom2": 91.1, "formula": "Al52As52Mo30Si60", "electron_barrier_eV": 1.02, "hole_barrier_eV": 0.97, "interface_energy_J_per_m2": 1.95, "k_mesh": [4, 2, 1], "largest_force_eV_per_angstrom": 0.048, "relaxation_settled": true, "thickest_mixed_layer_angstrom": 0.0, "contact_atoms": 90, "contact_atoms_over_3.6_angstrom_from_the_semiconductors": 60, "structure_from_the_learned_potential": {"lattice_angstrom": [[-8.028, 0.0, 0.0], [-4.014, -11.353, 0.0], [-2.032, 3.397, 39.966]], "species": ["Si", "Si", "Si", "Si", "Si", "Si", "Si", "Si", "Si", "Si", "Mo", "Mo", "Mo", "Mo", "Mo", "Si", "Si", "Mo", "Mo", "Mo", "Mo", "Si", "Si", "Si", "Si", "Si", "Si", "Si", "Mo", "Si", "Al", "As", "Al", "Al", "Al", "As", "As", "As", "As", "Al", "As", "As", "Al", "Al", "As", "Al", "Al", "Al", "Al", "Al", "As", "As", "As", "As", "Al", "As", "Al", "As", "Al", "As", "Al", "As", "Al", "As", "Al", "As", "Al", "As", "Al", "As", "Al", "As", "Al", "As", "Al", "As", "Al", "As", "Al", "As", "Al", "As", "Al", "As", "Al", "As", "Al", "As", "Al", "As", "Al", "As", "Al", "As", "Al", "As", "Al", "As", "Al", "As", "Al", "As", "Al", "As", "Al", "As", "Al", "As", "Al", "As", "As", "As", "As", "As", "Al", "Al", "Al", "Al", "Al", "As", "Al", "Al", "As", "As", "Al", "As", "As", "As", "As", "Al", "Al", "Al", "As", "Al", "Si", "Mo", "Si", "Si", "Si", "Si", "Si", "Si", "Si", "Mo", "Mo", "Mo", "Mo", "Si", "Si", "Mo", "Mo", "Mo", "Mo", "Mo", "Si", "Si", "Si", "Si", "Si", "Si", "Si", "Si", "Si", "Si", "Si", "Si", "Si", "Si", "Si", "Mo", "Mo", "Mo", "Mo", "Mo", "Si", "Si", "Si", "Si", "Si", "Si", "Si", "Si", "Si", "Si", "Mo", "Mo", "Mo", "Mo", "Mo", "Si", "Si", "Si", "Si", "Si"], "cartesian_positions_angstrom": [[-6.607, -2.892, -16.609], [-10.615, -9.696, -16.618], [-3.916, -7.394, -16.605], [-2.586, -5.144, -16.597], [-7.915, -9.664, -16.59], [-2.576, -0.601, -16.596], [-3.902, -2.857, -16.596], [-6.607, -7.422, -16.584], [-7.917, -5.125, -16.579], [-7.912, -0.574, -16.592], [-5.251, -5.133, -16.634], [-5.26, -0.575, -16.62], [-5.239, -9.7, -16.605], [-1.249, -2.882, -16.604], [-9.271, -7.4, -16.588], [-5.887, -1.736, -14.471], [-9.936, -8.573, -14.467], [-7.226, -3.961, -14.423], [-3.317, -6.312, -14.429], [-3.235, -1.727, -14.43], [-7.237, -8.548, -14.409], [-5.94, -6.207, -14.39], [-8.629, -1.731, -14.395], [-4.627, -8.566, -14.387], [-4.589, -4.056, -14.351], [-1.891, -4.03, -14.311], [-8.59, -10.835, -14.319], [-5.937, -10.782, -14.321], [-11.276, -10.85, -14.292], [-8.632, -6.204, -14.182], [-1.726, -2.572, -12.109], [-8.35, -7.44, -12.11], [-6.162, -2.95, -12.042], [-5.998, -8.488, -12.044], [-10.483, -8.885, -11.997], [-7.753, -0.994, -11.966], [-4.012, -7.008, -11.953], [-4.016, -1.623, -11.919], [-1.888, -4.214, -10.207], [-8.006, -5.768, -10.138], [-6.058, -9.899, -10.037], [-6.047, -4.315, -10.012], [-4.008, -0.023, -10.067], [-3.949, -5.573, -10.034], [-10.022, -9.984, -9.891], [-8.056, 0.1, -9.849], [-1.998, -2.889, -8.073], [-6.029, -2.849, -8.026], [-6.022, -8.482, -8.02], [-10.025, -8.474, -7.985], [-8.029, -7.076, -8.049], [-3.998, -7.057, -8.049], [-4.001, -1.452, -8.049], [-8.051, -1.458, -7.988], [-8.028, -5.676, -6.021], [-10.034, -9.934, -6.021], [-4.014, -5.676, -6.021], [-6.021, -9.934, -6.021], [-4.014, 0.0, -6.021], [-6.021, -4.257, -6.021], [0.0, 0.0, -6.021], [-2.007, -4.257, -6.021], [-6.021, -2.838, -4.014], [-8.028, -7.095, -4.014], [-2.007, -2.838, -4.014], [-4.014, -7.095, -4.014], [-6.021, -8.514, -4.014], [-4.014, -1.419, -4.014], [-10.034, -8.514, -4.014], [-8.028, -1.419, -4.014], [-4.014, 0.0, -2.007], [-6.021, -4.257, -2.007], [0.0, 0.0, -2.007], [-2.007, -4.257, -2.007], [-4.014, -5.676, -2.007], [-6.021, -9.934, -2.007], [-8.028, -5.676, -2.007], [-10.034, -9.934, -2.007], [-6.021, -8.514, 0.0], [-4.014, -1.419, 0.0], [-10.034, -8.514, 0.0], [-8.028, -1.419, 0.0], [-2.007, -2.838, 0.0], [-4.014, -7.095, 0.0], [-6.021, -2.838, 0.0], [-8.028, -7.095, 0.0], [-4.014, -5.676, 2.007], [-6.021, -9.934, 2.007], [-8.028, -5.676, 2.007], [-10.034, -9.934, 2.007], [0.0, 0.0, 2.007], [-2.007, -4.257, 2.007], [-4.014, 0.0, 2.007], [-6.021, -4.257, 2.007], [-2.007, -2.838, 4.014], [-4.014, -7.095, 4.014], [-6.021, -2.838, 4.014], [-8.028, -7.095, 4.014], [-10.034, -8.514, 4.014], [-8.028, -1.419, 4.014], [-6.021, -8.514, 4.014], [-4.014, -1.419, 4.014], [0.0, 0.0, 6.021], [-2.007, -4.257, 6.021], [-4.014, 0.0, 6.021], [-6.021, -4.257, 6.021], [-8.028, -5.676, 6.021], [-10.034, -9.934, 6.021], [-4.014, -5.676, 6.021], [-6.021, -9.934, 6.021], [-4.043, -1.459, 7.986], [-8.021, -1.455, 8.047], [-8.018, -7.057, 8.048], [-4.021, -7.074, 8.052], [-6.017, -8.473, 7.985], [-10.043, -8.481, 8.02], [-2.023, -2.852, 8.028], [-6.017, -2.892, 8.073], [-4.053, 0.1, 9.845], [-6.018, -9.987, 9.889], [-7.976, -5.575, 10.032], [-8.031, -0.023, 10.058], [-2.046, -4.316, 10.02], [-10.082, -9.9, 10.034], [-4.005, -5.77, 10.144], [-5.916, -4.216, 10.206], [-8.044, -1.609, 11.921], [-8.039, -7.017, 11.948], [-3.755, -0.993, 11.961], [-6.491, -8.902, 11.999], [-10.031, -8.487, 12.04], [-2.16, -2.946, 12.047], [-4.358, -7.446, 12.11], [-5.758, -2.57, 12.102], [-4.635, -6.205, 14.184], [-7.28, -10.852, 14.287], [-9.971, -10.788, 14.321], [-4.592, -10.836, 14.313], [-5.928, -4.033, 14.306], [-8.619, -4.062, 14.349], [-8.66, -8.571, 14.382], [-4.634, -1.738, 14.389], [-9.974, -6.215, 14.392], [-7.267, -1.731, 14.425], [-3.242, -8.55, 14.403], [-7.348, -6.317, 14.424], [-3.23, -3.963, 14.42], [-5.943, -8.574, 14.463], [-1.896, -1.744, 14.472], [-5.278, -7.405, 16.583], [-5.285, -2.887, 16.6], [-9.273, -9.706, 16.601], [-1.268, -0.58, 16.615], [-9.287, -5.139, 16.63], [-3.919, -0.58, 16.586], [-3.924, -5.129, 16.577], [-10.642, -7.429, 16.58], [-7.937, -2.863, 16.592], [-6.61, -0.608, 16.594], [-3.921, -9.669, 16.586], [-6.621, -5.151, 16.593], [-7.95, -7.399, 16.599], [-6.623, -9.702, 16.613], [-2.616, -2.898, 16.608], [-1.917, -1.715, 18.853], [-5.934, -3.99, 18.854], [-5.93, -8.522, 18.845], [-9.95, -6.26, 18.854], [-9.946, -10.8, 18.857], [-3.273, -4.007, 18.858], [-7.284, -6.282, 18.86], [-7.284, -10.819, 18.855], [-3.27, -8.548, 18.85], [-7.285, -1.735, 18.858], [-4.614, -10.831, 18.86], [-4.618, -1.751, 18.853], [-4.618, -6.288, 18.85], [-8.631, -4.021, 18.86], [-8.632, -8.564, 18.854], [-3.927, -0.584, 21.109], [-7.943, -2.856, 21.108], [-7.942, -7.397, 21.105], [-3.925, -5.117, 21.115], [-3.924, -9.662, 21.108], [-5.278, -2.878, 21.103], [-9.293, -5.144, 21.112], [-9.293, -9.682, 21.104], [-5.278, -7.415, 21.105], [-1.268, -0.6, 21.106], [-6.625, -9.698, 21.108], [-6.625, -0.617, 21.106], [-6.627, -5.16, 21.109], [-2.613, -2.884, 21.113], [-10.636, -7.427, 21.102]]}, "structure_relaxed_in_r2scan": {"lattice_angstrom": [[-8.028, 0.0, 0.0], [-4.014, -11.353, 0.0], [-2.051, 3.403, 39.956]], "species": ["Si", "Si", "Si", "Si", "Si", "Si", "Si", "Si", "Si", "Si", "Mo", "Mo", "Mo", "Mo", "Mo", "Si", "Si", "Mo", "Mo", "Mo", "Mo", "Si", "Si", "Si", "Si", "Si", "Si", "Si", "Mo", "Si", "Al", "As", "Al", "Al", "Al", "As", "As", "As", "As", "Al", "As", "As", "Al", "Al", "As", "Al", "Al", "Al", "Al", "Al", "As", "As", "As", "As", "Al", "As", "Al", "As", "Al", "As", "Al", "As", "Al", "As", "Al", "As", "Al", "As", "Al", "As", "Al", "As", "Al", "As", "Al", "As", "Al", "As", "Al", "As", "Al", "As", "Al", "As", "Al", "As", "Al", "As", "Al", "As", "Al", "As", "Al", "As", "Al", "As", "Al", "As", "Al", "As", "Al", "As", "Al", "As", "Al", "As", "Al", "As", "Al", "As", "As", "As", "As", "As", "Al", "Al", "Al", "Al", "Al", "As", "Al", "Al", "As", "As", "Al", "As", "As", "As", "As", "Al", "Al", "Al", "As", "Al", "Si", "Mo", "Si", "Si", "Si", "Si", "Si", "Si", "Si", "Mo", "Mo", "Mo", "Mo", "Si", "Si", "Mo", "Mo", "Mo", "Mo", "Mo", "Si", "Si", "Si", "Si", "Si", "Si", "Si", "Si", "Si", "Si", "Si", "Si", "Si", "Si", "Si", "Mo", "Mo", "Mo", "Mo", "Mo", "Si", "Si", "Si", "Si", "Si", "Si", "Si", "Si", "Si", "Si", "Mo", "Mo", "Mo", "Mo", "Mo", "Si", "Si", "Si", "Si", "Si"], "cartesian_positions_angstrom": [[-6.55, -2.888, -16.604], [-10.567, -9.701, -16.594], [-3.873, -7.387, -16.595], [-2.539, -5.142, -16.581], [-7.857, -9.667, -16.583], [-2.525, -0.607, -16.594], [-3.844, -2.853, -16.589], [-6.553, -7.42, -16.58], [-7.853, -5.13, -16.59], [-7.858, -0.571, -16.569], [-5.204, -5.132, -16.649], [-5.209, -0.571, -16.617], [-5.185, -9.698, -16.618], [-1.184, -2.878, -16.589], [-9.212, -7.385, -16.586], [-5.818, -1.739, -14.448], [-9.912, -8.564, -14.462], [-7.143, -3.964, -14.427], [-3.274, -6.306, -14.447], [-3.185, -1.728, -14.445], [-7.193, -8.552, -14.407], [-5.89, -6.221, -14.379], [-8.583, -1.702, -14.33], [-4.592, -8.564, -14.366], [-4.542, -4.054, -14.389], [-1.815, -4.023, -14.278], [-8.543, -10.822, -14.3], [-5.886, -10.788, -14.363], [-11.235, -10.805, -14.276], [-8.581, -6.174, -14.213], [-1.828, -2.573, -12.115], [-8.421, -7.438, -12.173], [-6.229, -2.989, -12.043], [-6.038, -8.43, -12.03], [-10.607, -8.932, -12.054], [-7.802, -1.031, -11.981], [-4.054, -6.98, -11.971], [-4.113, -1.594, -11.958], [-1.912, -4.212, -10.189], [-8.029, -5.788, -10.138], [-6.103, -9.877, -10.037], [-6.069, -4.325, -10.004], [-4.041, -0.026, -10.068], [-3.967, -5.583, -10.016], [-10.058, -9.979, -9.916], [-8.111, 0.104, -9.864], [-2.01, -2.883, -8.072], [-6.046, -2.849, -8.034], [-6.046, -8.482, -8.02], [-10.048, -8.489, -7.997], [-8.055, -7.082, -8.044], [-4.016, -7.064, -8.036], [-4.016, -1.448, -8.049], [-8.063, -1.447, -7.992], [-8.028, -5.676, -6.021], [-10.034, -9.934, -6.021], [-4.014, -5.676, -6.021], [-6.021, -9.934, -6.021], [-4.014, 0.0, -6.021], [-6.021, -4.257, -6.021], [0.0, 0.0, -6.021], [-2.007, -4.257, -6.021], [-6.021, -2.838, -4.014], [-8.028, -7.095, -4.014], [-2.007, -2.838, -4.014], [-4.014, -7.095, -4.014], [-6.021, -8.514, -4.014], [-4.014, -1.419, -4.014], [-10.034, -8.514, -4.014], [-8.028, -1.419, -4.014], [-4.014, 0.0, -2.007], [-6.021, -4.257, -2.007], [0.0, 0.0, -2.007], [-2.007, -4.257, -2.007], [-4.014, -5.676, -2.007], [-6.021, -9.934, -2.007], [-8.028, -5.676, -2.007], [-10.034, -9.934, -2.007], [-6.021, -8.514, 0.0], [-4.014, -1.419, 0.0], [-10.034, -8.514, 0.0], [-8.028, -1.419, 0.0], [-2.007, -2.838, 0.0], [-4.014, -7.095, 0.0], [-6.021, -2.838, 0.0], [-8.028, -7.095, 0.0], [-4.014, -5.676, 2.007], [-6.021, -9.934, 2.007], [-8.028, -5.676, 2.007], [-10.034, -9.934, 2.007], [0.0, 0.0, 2.007], [-2.007, -4.257, 2.007], [-4.014, 0.0, 2.007], [-6.021, -4.257, 2.007], [-2.007, -2.838, 4.014], [-4.014, -7.095, 4.014], [-6.021, -2.838, 4.014], [-8.028, -7.095, 4.014], [-10.034, -8.514, 4.014], [-8.028, -1.419, 4.014], [-6.021, -8.514, 4.014], [-4.014, -1.419, 4.014], [0.0, 0.0, 6.021], [-2.007, -4.257, 6.021], [-4.014, 0.0, 6.021], [-6.021, -4.257, 6.021], [-8.028, -5.676, 6.021], [-10.034, -9.934, 6.021], [-4.014, -5.676, 6.021], [-6.021, -9.934, 6.021], [-4.058, -1.448, 7.991], [-8.038, -1.449, 8.048], [-8.038, -7.064, 8.036], [-4.049, -7.082, 8.043], [-6.042, -8.489, 7.997], [-10.068, -8.481, 8.019], [-2.04, -2.849, 8.033], [-6.032, -2.883, 8.071], [-4.111, 0.103, 9.862], [-6.059, -9.98, 9.915], [-7.997, -5.584, 10.016], [-8.069, -0.027, 10.065], [-2.07, -4.325, 10.003], [-10.132, -9.878, 10.036], [-4.03, -5.788, 10.137], [-5.942, -4.212, 10.188], [-8.152, -1.593, 11.959], [-8.095, -6.981, 11.97], [-3.813, -1.03, 11.981], [-6.617, -8.932, 12.05], [-10.082, -8.427, 12.026], [-2.241, -2.99, 12.042], [-4.437, -7.437, 12.166], [-5.861, -2.577, 12.116], [-4.607, -6.18, 14.21], [-7.258, -10.809, 14.274], [-9.937, -10.791, 14.361], [-4.566, -10.824, 14.294], [-5.868, -4.028, 14.279], [-8.594, -4.058, 14.387], [-8.642, -8.568, 14.363], [-4.607, -1.702, 14.333], [-9.942, -6.224, 14.378], [-7.235, -1.733, 14.443], [-3.216, -8.555, 14.403], [-7.324, -6.309, 14.447], [-3.168, -3.968, 14.424], [-5.936, -8.566, 14.461], [-1.844, -1.744, 14.449], [-5.236, -7.389, 16.588], [-5.236, -2.882, 16.586], [-9.237, -9.701, 16.615], [-1.232, -0.575, 16.614], [-9.258, -5.136, 16.648], [-3.882, -0.574, 16.568], [-3.879, -5.134, 16.59], [-10.606, -7.424, 16.577], [-7.898, -2.856, 16.588], [-6.578, -0.609, 16.592], [-3.883, -9.669, 16.58], [-6.592, -5.146, 16.58], [-7.927, -7.391, 16.592], [-6.592, -9.705, 16.593], [-2.576, -2.892, 16.603], [-1.884, -1.715, 18.85], [-5.897, -3.987, 18.838], [-5.899, -8.526, 18.841], [-9.916, -6.263, 18.852], [-9.913, -10.803, 18.85], [-3.237, -3.999, 18.862], [-7.247, -6.278, 18.86], [-7.248, -10.813, 18.851], [-3.236, -8.545, 18.85], [-7.243, -1.731, 18.854], [-4.582, -10.825, 18.857], [-4.579, -1.745, 18.843], [-4.587, -6.285, 18.852], [-8.595, -4.015, 18.855], [-8.595, -8.557, 18.851], [-3.891, -0.581, 21.116], [-7.909, -2.857, 21.104], [-7.909, -7.397, 21.102], [-3.895, -5.119, 21.116], [-3.892, -9.662, 21.107], [-5.24, -2.871, 21.096], [-9.261, -5.139, 21.106], [-9.253, -9.678, 21.097], [-5.242, -7.408, 21.102], [-1.23, -0.592, 21.095], [-6.589, -9.692, 21.111], [-6.588, -0.608, 21.1], [-6.59, -5.15, 21.101], [-2.582, -2.879, 21.108], [-10.604, -7.421, 21.098]]}}, {"contact_face": "(110)", "contact_strains_percent": [2.7, 0.3], "area_angstrom2": 91.1, "formula": "Al52As52Mo30Si60", "electron_barrier_eV": 1.08, "hole_barrier_eV": 0.92, "interface_energy_J_per_m2": 1.89, "k_mesh": [4, 2, 1], "largest_force_eV_per_angstrom": 0.055, "relaxation_settled": true, "thickest_mixed_layer_angstrom": 0.0, "contact_atoms": 90, "contact_atoms_over_3.6_angstrom_from_the_semiconductors": 60, "structure_from_the_learned_potential": {"lattice_angstrom": [[-8.028, 0.0, 0.0], [-4.014, -11.353, 0.0], [-0.016, 1.128, 39.932]], "species": ["Si", "Si", "Si", "Si", "Si", "Si", "Si", "Si", "Mo", "Si", "Si", "Mo", "Mo", "Mo", "Mo", "Si", "Si", "Mo", "Mo", "Si", "Mo", "Mo", "Si", "Si", "Mo", "Si", "Si", "Si", "Si", "Si", "Al", "Al", "As", "Al", "Al", "As", "As", "As", "As", "As", "As", "Al", "Al", "Al", "As", "Al", "Al", "Al", "Al", "Al", "As", "As", "As", "As", "Al", "As", "Al", "As", "Al", "As", "Al", "As", "Al", "As", "Al", "As", "Al", "As", "Al", "As", "Al", "As", "Al", "As", "Al", "As", "Al", "As", "Al", "As", "Al", "As", "Al", "As", "Al", "As", "Al", "As", "Al", "As", "Al", "As", "Al", "As", "Al", "As", "Al", "As", "Al", "As", "Al", "As", "Al", "As", "Al", "As", "Al", "As", "Al", "As", "As", "As", "As", "As", "Al", "Al", "Al", "Al", "Al", "As", "Al", "Al", "Al", "As", "As", "As", "As", "As", "As", "Al", "Al", "As", "Al", "Al", "Si", "Si", "Si", "Si", "Si", "Mo", "Si", "Si", "Mo", "Mo", "Si", "Mo", "Mo", "Si", "Si", "Mo", "Mo", "Mo", "Mo", "Si", "Mo", "Si", "Si", "Si", "Si", "Si", "Si", "Si", "Si", "Si", "Mo", "Mo", "Mo", "Mo", "Mo", "Si", "Si", "Si", "Si", "Si", "Si", "Si", "Si", "Si", "Si", "Mo", "Mo", "Mo", "Mo", "Mo", "Si", "Si", "Si", "Si", "Si", "Si", "Si", "Si", "Si", "Si"], "cartesian_positions_angstrom": [[-8.523, -8.576, -16.61], [-1.883, -1.76, -16.617], [-4.505, -1.768, -16.611], [-5.915, -8.57, -16.599], [-4.537, -6.306, -16.589], [-9.899, -6.309, -16.585], [-5.903, -4.038, -16.576], [-8.541, -4.039, -16.555], [-3.207, -8.591, -16.611], [-9.919, -10.851, -16.554], [-4.526, -10.845, -16.537], [-7.221, -10.841, -16.604], [-7.226, -1.76, -16.603], [-7.239, -6.309, -16.601], [-3.188, -4.034, -16.593], [-9.881, -8.562, -14.477], [-5.847, -1.754, -14.458], [-3.266, -6.341, -14.438], [-7.174, -3.994, -14.421], [-4.566, -8.602, -14.415], [-3.218, -1.756, -14.42], [-7.205, -8.588, -14.394], [-8.594, -1.762, -14.389], [-5.911, -6.257, -14.373], [-11.236, -10.859, -14.322], [-4.531, -4.069, -14.355], [-1.907, -4.1, -14.281], [-5.955, -10.844, -14.296], [-8.528, -10.84, -14.298], [-8.571, -6.209, -14.159], [-1.845, -2.576, -12.086], [-6.189, -2.944, -12.048], [-8.278, -7.421, -12.08], [-5.973, -8.479, -12.036], [-10.425, -8.841, -12.018], [-7.829, -1.057, -11.994], [-3.99, -7.006, -11.954], [-4.074, -1.59, -11.902], [-1.884, -4.225, -10.2], [-6.053, -9.897, -10.03], [-6.034, -4.308, -10.018], [-7.985, -5.764, -10.12], [-3.943, -5.574, -10.027], [-4.011, -0.004, -10.051], [-10.035, -9.982, -9.914], [-8.065, 0.09, -9.871], [-1.996, -2.888, -8.073], [-6.025, -2.847, -8.027], [-6.022, -8.482, -8.014], [-10.034, -8.482, -7.992], [-8.034, -7.083, -8.044], [-4.001, -7.059, -8.047], [-3.998, -1.448, -8.046], [-8.046, -1.455, -7.996], [-8.028, -5.676, -6.021], [-10.034, -9.934, -6.021], [-4.014, -5.676, -6.021], [-6.021, -9.934, -6.021], [-4.014, 0.0, -6.021], [-6.021, -4.257, -6.021], [0.0, 0.0, -6.021], [-2.007, -4.257, -6.021], [-6.021, -2.838, -4.014], [-8.028, -7.095, -4.014], [-2.007, -2.838, -4.014], [-4.014, -7.095, -4.014], [-6.021, -8.514, -4.014], [-4.014, -1.419, -4.014], [-10.034, -8.514, -4.014], [-8.028, -1.419, -4.014], [-4.014, 0.0, -2.007], [-6.021, -4.257, -2.007], [0.0, 0.0, -2.007], [-2.007, -4.257, -2.007], [-4.014, -5.676, -2.007], [-6.021, -9.934, -2.007], [-8.028, -5.676, -2.007], [-10.034, -9.934, -2.007], [-6.021, -8.514, 0.0], [-4.014, -1.419, 0.0], [-10.034, -8.514, 0.0], [-8.028, -1.419, 0.0], [-2.007, -2.838, 0.0], [-4.014, -7.095, 0.0], [-6.021, -2.838, 0.0], [-8.028, -7.095, 0.0], [-4.014, -5.676, 2.007], [-6.021, -9.934, 2.007], [-8.028, -5.676, 2.007], [-10.034, -9.934, 2.007], [0.0, 0.0, 2.007], [-2.007, -4.257, 2.007], [-4.014, 0.0, 2.007], [-6.021, -4.257, 2.007], [-2.007, -2.838, 4.014], [-4.014, -7.095, 4.014], [-6.021, -2.838, 4.014], [-8.028, -7.095, 4.014], [-10.034, -8.514, 4.014], [-8.028, -1.419, 4.014], [-6.021, -8.514, 4.014], [-4.014, -1.419, 4.014], [0.0, 0.0, 6.021], [-2.007, -4.257, 6.021], [-4.014, 0.0, 6.021], [-6.021, -4.257, 6.021], [-8.028, -5.676, 6.021], [-10.034, -9.934, 6.021], [-4.014, -5.676, 6.021], [-6.021, -9.934, 6.021], [-8.054, -7.133, 7.994], [-4.005, -7.128, 8.044], [-8.021, -1.384, 8.045], [-4.026, -1.405, 8.046], [-6.025, -2.806, 7.993], [-2.015, -2.805, 8.014], [-6.032, -8.524, 8.028], [-10.029, -8.567, 8.073], [-8.079, -5.589, 9.869], [-6.034, -4.31, 9.913], [-4.022, -5.681, 10.044], [-7.971, 0.099, 10.025], [-3.983, -0.089, 10.124], [-6.047, -9.986, 10.022], [-2.052, -4.222, 10.029], [-9.926, -9.905, 10.2], [-4.082, -7.258, 11.901], [-8.019, -1.337, 11.949], [-7.84, -6.737, 11.99], [-6.424, -3.169, 12.015], [-1.978, -2.805, 12.034], [-4.281, -1.745, 12.082], [-6.195, -8.622, 12.052], [-9.884, -8.253, 12.08], [-4.577, -0.538, 14.167], [-4.534, -5.171, 14.288], [-1.956, -5.174, 14.3], [-9.952, -9.78, 14.277], [-4.551, -9.752, 14.351], [-7.243, -5.188, 14.316], [-1.914, -0.585, 14.373], [-8.613, -7.447, 14.385], [-3.209, -2.917, 14.389], [-3.236, -7.438, 14.416], [-8.598, -2.934, 14.408], [-7.195, -9.671, 14.42], [-7.298, -0.667, 14.434], [-5.864, -7.436, 14.463], [-5.883, -2.892, 14.475], [-11.234, -9.714, 16.593], [-3.244, -0.639, 16.594], [-3.225, -5.172, 16.602], [-7.244, -7.442, 16.6], [-8.554, -5.174, 16.535], [-7.239, -2.919, 16.609], [-5.924, -5.179, 16.551], [-8.559, -9.719, 16.557], [-5.922, -9.719, 16.576], [-5.906, -0.637, 16.58], [-0.538, -0.635, 16.585], [-1.919, -2.899, 16.596], [-4.521, -7.451, 16.61], [-9.928, -7.444, 16.613], [-4.527, -2.906, 16.61], [-7.239, -9.72, 18.844], [-3.223, -7.45, 18.847], [-7.24, -5.177, 18.834], [-3.225, -2.907, 18.85], [-7.241, -0.639, 18.84], [-4.536, -9.722, 18.842], [-8.55, -7.45, 18.843], [-4.541, -5.177, 18.838], [-8.556, -2.907, 18.85], [-4.541, -0.634, 18.838], [-9.935, -9.721, 18.842], [-5.928, -7.448, 18.835], [-1.909, -5.176, 18.833], [-5.927, -2.907, 18.849], [-1.917, -0.633, 18.827], [-3.222, -0.639, 21.082], [-11.252, -9.72, 21.094], [-7.238, -7.449, 21.081], [-3.226, -5.181, 21.087], [-7.238, -2.906, 21.089], [-0.522, -0.638, 21.082], [-8.552, -9.721, 21.092], [-4.542, -7.449, 21.081], [-8.552, -5.176, 21.083], [-4.537, -2.911, 21.096], [-5.928, -0.637, 21.09], [-5.921, -9.719, 21.093], [-9.939, -7.448, 21.087], [-5.933, -5.175, 21.093], [-1.904, -2.91, 21.097]]}, "structure_relaxed_in_r2scan": {"lattice_angstrom": [[-8.028, 0.0, 0.0], [-4.014, -11.353, 0.0], [-0.04, 1.137, 39.924]], "species": ["Si", "Si", "Si", "Si", "Si", "Si", "Si", "Si", "Mo", "Si", "Si", "Mo", "Mo", "Mo", "Mo", "Si", "Si", "Mo", "Mo", "Si", "Mo", "Mo", "Si", "Si", "Mo", "Si", "Si", "Si", "Si", "Si", "Al", "Al", "As", "Al", "Al", "As", "As", "As", "As", "As", "As", "Al", "Al", "Al", "As", "Al", "Al", "Al", "Al", "Al", "As", "As", "As", "As", "Al", "As", "Al", "As", "Al", "As", "Al", "As", "Al", "As", "Al", "As", "Al", "As", "Al", "As", "Al", "As", "Al", "As", "Al", "As", "Al", "As", "Al", "As", "Al", "As", "Al", "As", "Al", "As", "Al", "As", "Al", "As", "Al", "As", "Al", "As", "Al", "As", "Al", "As", "Al", "As", "Al", "As", "Al", "As", "Al", "As", "Al", "As", "Al", "As", "As", "As", "As", "As", "Al", "Al", "Al", "Al", "Al", "As", "Al", "Al", "Al", "As", "As", "As", "As", "As", "As", "Al", "Al", "As", "Al", "Al", "Si", "Si", "Si", "Si", "Si", "Mo", "Si", "Si", "Mo", "Mo", "Si", "Mo", "Mo", "Si", "Si", "Mo", "Mo", "Mo", "Mo", "Si", "Mo", "Si", "Si", "Si", "Si", "Si", "Si", "Si", "Si", "Si", "Mo", "Mo", "Mo", "Mo", "Mo", "Si", "Si", "Si", "Si", "Si", "Si", "Si", "Si", "Si", "Si", "Mo", "Mo", "Mo", "Mo", "Mo", "Si", "Si", "Si", "Si", "Si", "Si", "Si", "Si", "Si", "Si"], "cartesian_positions_angstrom": [[-8.476, -8.605, -16.594], [-1.816, -1.778, -16.606], [-4.458, -1.794, -16.597], [-5.86, -8.599, -16.567], [-4.487, -6.322, -16.57], [-9.854, -6.335, -16.565], [-5.845, -4.055, -16.565], [-8.48, -4.045, -16.559], [-3.167, -8.607, -16.616], [-9.871, -10.87, -16.539], [-4.466, -10.86, -16.542], [-7.17, -10.875, -16.61], [-7.163, -1.77, -16.621], [-7.186, -6.342, -16.588], [-3.124, -4.041, -16.597], [-9.851, -8.593, -14.48], [-5.79, -1.762, -14.429], [-3.215, -6.342, -14.451], [-7.122, -4.008, -14.425], [-4.541, -8.627, -14.361], [-3.155, -1.779, -14.419], [-7.166, -8.646, -14.362], [-8.527, -1.801, -14.354], [-5.854, -6.267, -14.338], [-11.206, -10.852, -14.328], [-4.479, -4.081, -14.374], [-1.842, -4.092, -14.244], [-5.891, -10.867, -14.341], [-8.476, -10.873, -14.283], [-8.542, -6.176, -14.184], [-1.917, -2.598, -12.058], [-6.269, -2.935, -12.046], [-8.351, -7.395, -12.144], [-6.02, -8.402, -11.993], [-10.544, -8.864, -12.085], [-7.892, -1.071, -11.999], [-4.031, -6.971, -11.966], [-4.13, -1.596, -11.914], [-1.89, -4.231, -10.159], [-6.105, -9.866, -10.02], [-6.052, -4.302, -10.019], [-7.989, -5.784, -10.114], [-3.958, -5.567, -10.008], [-4.046, -0.003, -10.069], [-10.07, -9.964, -9.951], [-8.118, 0.113, -9.887], [-2.007, -2.873, -8.066], [-6.038, -2.844, -8.035], [-6.047, -8.477, -8.007], [-10.056, -8.493, -8.008], [-8.058, -7.087, -8.033], [-4.021, -7.06, -8.038], [-4.015, -1.435, -8.051], [-8.056, -1.437, -8.005], [-8.028, -5.676, -6.021], [-10.034, -9.934, -6.021], [-4.014, -5.676, -6.021], [-6.021, -9.934, -6.021], [-4.014, 0.0, -6.021], [-6.021, -4.257, -6.021], [0.0, 0.0, -6.021], [-2.007, -4.257, -6.021], [-6.021, -2.838, -4.014], [-8.028, -7.095, -4.014], [-2.007, -2.838, -4.014], [-4.014, -7.095, -4.014], [-6.021, -8.514, -4.014], [-4.014, -1.419, -4.014], [-10.034, -8.514, -4.014], [-8.028, -1.419, -4.014], [-4.014, 0.0, -2.007], [-6.021, -4.257, -2.007], [0.0, 0.0, -2.007], [-2.007, -4.257, -2.007], [-4.014, -5.676, -2.007], [-6.021, -9.934, -2.007], [-8.028, -5.676, -2.007], [-10.034, -9.934, -2.007], [-6.021, -8.514, 0.0], [-4.014, -1.419, 0.0], [-10.034, -8.514, 0.0], [-8.028, -1.419, 0.0], [-2.007, -2.838, 0.0], [-4.014, -7.095, 0.0], [-6.021, -2.838, 0.0], [-8.028, -7.095, 0.0], [-4.014, -5.676, 2.007], [-6.021, -9.934, 2.007], [-8.028, -5.676, 2.007], [-10.034, -9.934, 2.007], [0.0, 0.0, 2.007], [-2.007, -4.257, 2.007], [-4.014, 0.0, 2.007], [-6.021, -4.257, 2.007], [-2.007, -2.838, 4.014], [-4.014, -7.095, 4.014], [-6.021, -2.838, 4.014], [-8.028, -7.095, 4.014], [-10.034, -8.514, 4.014], [-8.028, -1.419, 4.014], [-6.021, -8.514, 4.014], [-4.014, -1.419, 4.014], [0.0, 0.0, 6.021], [-2.007, -4.257, 6.021], [-4.014, 0.0, 6.021], [-6.021, -4.257, 6.021], [-8.028, -5.676, 6.021], [-10.034, -9.934, 6.021], [-4.014, -5.676, 6.021], [-6.021, -9.934, 6.021], [-8.065, -7.114, 8.005], [-4.023, -7.113, 8.05], [-8.043, -1.385, 8.038], [-4.053, -1.412, 8.032], [-6.051, -2.818, 8.009], [-2.042, -2.802, 8.008], [-6.047, -8.521, 8.035], [-10.043, -8.55, 8.066], [-8.134, -5.565, 9.888], [-6.072, -4.29, 9.952], [-4.063, -5.683, 10.069], [-7.988, 0.107, 10.01], [-3.992, -0.11, 10.115], [-6.069, -9.98, 10.018], [-2.108, -4.191, 10.02], [-9.935, -9.91, 10.16], [-4.156, -7.276, 11.912], [-8.072, -1.299, 11.967], [-7.916, -6.748, 12.002], [-6.556, -3.189, 12.084], [-2.035, -2.728, 11.994], [-4.365, -1.719, 12.144], [-6.295, -8.616, 12.047], [-9.969, -8.277, 12.059], [-4.561, -0.5, 14.186], [-4.497, -5.196, 14.284], [-1.913, -5.191, 14.343], [-9.904, -9.769, 14.245], [-4.514, -9.757, 14.375], [-7.226, -5.175, 14.328], [-1.875, -0.59, 14.34], [-8.563, -7.476, 14.354], [-3.186, -2.968, 14.363], [-3.19, -7.456, 14.419], [-8.59, -2.951, 14.362], [-7.156, -9.683, 14.425], [-7.264, -0.664, 14.452], [-5.825, -7.439, 14.43], [-5.872, -2.916, 14.482], [-11.188, -9.717, 16.598], [-3.209, -0.665, 16.588], [-3.194, -5.198, 16.61], [-7.201, -7.445, 16.621], [-8.518, -5.183, 16.542], [-7.219, -2.93, 16.618], [-5.894, -5.192, 16.54], [-8.517, -9.721, 16.561], [-5.882, -9.732, 16.566], [-5.877, -0.657, 16.565], [-0.51, -0.646, 16.569], [-1.884, -2.923, 16.57], [-4.494, -7.47, 16.596], [-9.881, -7.454, 16.606], [-4.498, -2.927, 16.597], [-7.204, -9.732, 18.839], [-3.191, -7.461, 18.85], [-7.207, -5.186, 18.848], [-3.192, -2.92, 18.844], [-7.21, -0.649, 18.839], [-4.51, -9.73, 18.833], [-8.523, -7.457, 18.846], [-4.517, -5.189, 18.841], [-8.531, -2.921, 18.847], [-4.514, -0.646, 18.825], [-9.896, -9.733, 18.834], [-5.889, -7.457, 18.835], [-1.87, -5.19, 18.834], [-5.891, -2.921, 18.836], [-1.876, -0.65, 18.821], [-3.193, -0.65, 21.071], [-11.22, -9.727, 21.078], [-7.206, -7.461, 21.085], [-3.198, -5.188, 21.083], [-7.204, -2.921, 21.088], [-0.496, -0.644, 21.076], [-8.531, -9.733, 21.087], [-4.519, -7.461, 21.082], [-8.527, -5.186, 21.096], [-4.513, -2.92, 21.093], [-5.889, -0.644, 21.085], [-5.885, -9.732, 21.091], [-9.905, -7.462, 21.095], [-5.893, -5.189, 21.1], [-1.87, -2.922, 21.095]]}}, {"contact_face": "(001)", "contact_strains_percent": [4.3, -3.2], "area_angstrom2": 113.9, "formula": "Al70As72Mo44Si76", "electron_barrier_eV": 0.86, "hole_barrier_eV": 1.13, "interface_energy_J_per_m2": 1.98, "rough_electron_barriers_at_the_semiconductors_upper_and_lower_faces_from_the_field_in_its_middle_eV": [0.94, 0.77], "k_mesh": [4, 2, 1], "largest_force_eV_per_angstrom": 0.061, "relaxation_settled": true, "thickest_mixed_layer_angstrom": 0.0, "contact_atoms": 120, "contact_atoms_over_3.6_angstrom_from_the_semiconductors": 83, "structure_from_the_learned_potential": {"lattice_angstrom": [[-8.028, 5.676, 0.0], [-4.014, -11.353, 0.0], [0.296, 2.306, 43.172]], "species": ["Si", "Si", "Si", "Si", "Si", "Si", "Si", "Si", "Si", "Si", "Si", "Si", "Si", "Si", "Si", "Si", "Si", "Si", "Si", "Si", "Si", "Si", "Mo", "Mo", "Mo", "Mo", "Mo", "Mo", "Mo", "Mo", "Mo", "Mo", "Mo", "As", "As", "As", "Al", "Al", "Al", "As", "Al", "As", "Al", "As", "Al", "Al", "Al", "Al", "As", "Al", "As", "As", "As", "As", "As", "Al", "As", "As", "As", "Al", "As", "Al", "Al", "Al", "Al", "Al", "Al", "Al", "Al", "As", "As", "As", "As", "As", "Al", "As", "Al", "As", "Al", "As", "Al", "As", "Al", "As", "Al", "As", "Al", "As", "Al", "As", "Al", "As", "Al", "As", "Al", "As", "Al", "As", "Al", "As", "Al", "As", "Al", "As", "Al", "As", "Al", "As", "Al", "As", "Al", "As", "Al", "As", "Al", "As", "Al", "As", "Al", "As", "Al", "As", "Al", "As", "Al", "As", "Al", "As", "Al", "As", "Al", "As", "Al", "As", "Al", "As", "Al", "As", "Al", "As", "Al", "As", "Al", "As", "As", "As", "As", "As", "As", "Al", "Al", "Al", "Al", "Al", "Al", "Al", "Al", "As", "As", "As", "Al", "As", "Al", "As", "As", "As", "As", "As", "Al", "As", "Al", "Al", "Al", "Al", "As", "Si", "Si", "Si", "Si", "Si", "Si", "Si", "Si", "Si", "Si", "Mo", "Mo", "Mo", "Mo", "Mo", "Mo", "Mo", "Mo", "Mo", "Mo", "Mo", "Si", "Si", "Si", "Si", "Si", "Si", "Si", "Si", "Si", "Si", "Si", "Si", "Si", "Si", "Si", "Si", "Si", "Si", "Si", "Si", "Si", "Si", "Mo", "Mo", "Mo", "Mo", "Mo", "Mo", "Mo", "Mo", "Mo", "Mo", "Mo", "Si", "Si", "Si", "Si", "Si", "Si", "Si", "Si", "Si", "Si", "Si", "Si", "Si", "Si", "Si", "Si", "Si", "Si", "Si", "Si", "Si", "Si", "Mo", "Mo", "Mo", "Mo", "Mo", "Mo", "Mo", "Mo", "Mo", "Mo", "Mo"], "cartesian_positions_angstrom": [[-5.365, -7.396, -18.451], [-4.62, -2.766, -18.454], [-9.017, -2.248, -18.45], [-2.074, -0.7, -18.448], [-3.9, 1.877, -18.447], [-2.795, -5.351, -18.447], [-6.448, -0.186, -18.446], [-8.264, 2.392, -18.445], [-11.569, -4.307, -18.442], [-7.19, -4.832, -18.441], [-9.743, -6.882, -18.439], [-6.811, -2.504, -17.171], [-2.408, -3.008, -17.166], [-5.738, -9.738, -17.148], [-6.072, 2.165, -17.143], [-5.0, -5.082, -17.139], [-9.395, -4.579, -17.123], [-7.567, -7.154, -17.097], [-3.172, -7.666, -17.096], [-4.262, -0.439, -17.09], [-7.919, 4.724, -17.086], [-8.627, 0.084, -17.083], [-5.381, -7.413, -15.93], [-4.606, -2.816, -15.917], [-8.982, -2.313, -15.91], [-2.811, -5.267, -15.9], [-2.078, -0.704, -15.905], [-9.753, -6.887, -15.901], [-3.904, 1.875, -15.894], [-8.255, 2.364, -15.891], [-11.59, -4.284, -15.881], [-6.446, -0.195, -15.887], [-7.196, -4.768, -15.874], [-6.734, -2.481, -14.482], [-2.373, -3.018, -14.428], [-5.012, -5.207, -14.418], [-7.557, -7.085, -14.423], [-3.186, -7.481, -14.414], [-7.934, 4.774, -14.397], [-6.076, 2.079, -14.365], [-4.243, -0.455, -14.385], [-5.754, -9.712, -14.342], [-8.657, -0.132, -14.324], [-9.481, -4.409, -14.27], [-5.909, -8.742, -11.994], [-6.196, -2.462, -12.002], [-9.838, -3.044, -11.974], [-2.118, -2.6, -11.981], [-3.868, -7.413, -12.013], [-6.012, 2.832, -11.975], [-4.118, -1.176, -11.99], [-7.892, -7.298, -11.985], [-8.0, 4.28, -11.978], [-8.255, -1.149, -11.954], [-6.009, -4.231, -10.227], [-3.988, -5.702, -10.18], [-2.091, -4.163, -10.079], [-6.069, 1.446, -9.976], [-9.928, -4.385, -9.967], [-7.919, -5.756, -10.063], [-1.968, 1.333, -9.943], [-7.978, 5.652, -9.974], [-4.059, 0.074, -9.93], [-8.123, 0.113, -9.926], [-6.032, -2.886, -8.084], [-10.027, -2.842, -8.03], [-5.975, -8.51, -8.008], [-2.05, -2.82, -8.011], [-6.006, 2.868, -7.99], [-3.996, -7.061, -8.09], [-7.979, -7.11, -8.022], [-8.03, -1.427, -8.026], [-4.058, -1.429, -8.01], [-8.033, 4.229, -7.998], [-4.014, 0.0, -6.021], [-6.021, -4.257, -6.021], [-8.028, -5.676, -6.021], [-6.021, 1.419, -6.021], [0.0, 0.0, -6.021], [-2.007, -4.257, -6.021], [-4.014, -5.676, -6.021], [-6.021, -9.934, -6.021], [-8.028, 0.0, -6.021], [-10.034, -4.257, -6.021], [-6.021, -8.514, -4.014], [-4.014, -1.419, -4.014], [-6.021, -2.838, -4.014], [-8.028, -7.095, -4.014], [-10.034, -2.838, -4.014], [-8.028, 4.257, -4.014], [-2.007, -2.838, -4.014], [-4.014, -7.095, -4.014], [-6.021, 2.838, -4.014], [-8.028, -1.419, -4.014], [-4.014, -5.676, -2.007], [-2.007, 1.419, -2.007], [-4.014, 0.0, -2.007], [-6.021, -4.257, -2.007], [-8.028, 0.0, -2.007], [-10.034, -4.257, -2.007], [0.0, 0.0, -2.007], [-2.007, -4.257, -2.007], [-8.028, -5.676, -2.007], [-6.021, 1.419, -2.007], [-2.007, -2.838, 0.0], [-4.014, -7.095, 0.0], [-6.021, -8.514, 0.0], [-4.014, -1.419, 0.0], [-6.021, 2.838, 0.0], [-8.028, -1.419, 0.0], [-10.034, -2.838, 0.0], [-8.028, 4.257, 0.0], [-6.021, -2.838, 0.0], [-8.028, -7.095, 0.0], [0.0, 0.0, 2.007], [-2.007, -4.257, 2.007], [-4.014, -5.676, 2.007], [-2.007, 1.419, 2.007], [-8.028, -5.676, 2.007], [-6.021, 1.419, 2.007], [-8.028, 0.0, 2.007], [-10.034, -4.257, 2.007], [-4.014, 0.0, 2.007], [-6.021, -4.257, 2.007], [-10.034, -2.838, 4.014], [-8.028, 4.257, 4.014], [-2.007, -2.838, 4.014], [-4.014, -7.095, 4.014], [-6.021, -2.838, 4.014], [-8.028, -7.095, 4.014], [-6.021, 2.838, 4.014], [-8.028, -1.419, 4.014], [-6.021, -8.514, 4.014], [-4.014, -1.419, 4.014], [-8.028, 0.0, 6.021], [-10.034, -4.257, 6.021], [0.0, 0.0, 6.021], [-2.007, -4.257, 6.021], [-4.014, 0.0, 6.021], [-6.021, -4.257, 6.021], [-8.028, -5.676, 6.021], [-6.021, 1.419, 6.021], [-4.014, -5.676, 6.021], [-2.007, 1.419, 6.021], [-8.045, 4.233, 8.002], [-4.067, -1.427, 8.016], [-7.982, -7.104, 8.028], [-8.033, -1.424, 8.039], [-3.996, -7.057, 8.103], [-6.015, 2.882, 7.978], [-5.979, -8.497, 7.997], [-2.06, -2.818, 8.009], [-10.028, -2.842, 8.033], [-6.037, -2.89, 8.089], [-4.078, 0.106, 9.921], [-8.135, 0.124, 9.944], [-7.988, 5.675, 9.973], [-1.981, 1.343, 9.905], [-6.091, 1.463, 9.946], [-9.929, -4.384, 9.952], [-7.927, -5.75, 10.081], [-2.106, -4.157, 10.068], [-3.988, -5.713, 10.217], [-6.01, -4.23, 10.227], [-8.025, 4.278, 11.972], [-8.309, -1.161, 11.975], [-7.888, -7.347, 11.974], [-4.158, -1.15, 11.986], [-6.038, 2.8, 11.977], [-3.847, -7.514, 12.011], [-2.15, -2.61, 11.984], [-5.923, -8.836, 12.015], [-6.212, -2.484, 12.03], [-9.814, -3.163, 12.043], [-5.065, -5.104, 14.196], [-9.443, -4.492, 14.23], [-8.648, -0.134, 14.288], [-5.796, -9.779, 14.29], [-6.123, 2.067, 14.308], [-4.3, -0.483, 14.332], [-8.005, 4.739, 14.332], [-7.673, -7.136, 14.356], [-3.299, -7.609, 14.37], [-2.48, -3.065, 14.355], [-6.89, -2.591, 14.402], [-3.617, -9.98, 15.633], [-8.324, 2.354, 15.638], [-3.964, 1.861, 15.649], [-2.854, -5.364, 15.651], [-9.831, -6.891, 15.662], [-6.494, -0.218, 15.666], [-7.266, -4.856, 15.668], [-2.138, -0.715, 15.673], [-4.676, -2.798, 15.681], [-9.092, -2.275, 15.687], [-5.465, -7.404, 15.688], [-9.458, -4.592, 16.887], [-6.146, 2.123, 16.895], [-5.792, -9.74, 16.898], [-8.697, 0.057, 16.909], [-2.485, -3.044, 16.909], [-5.056, -5.109, 16.911], [-7.988, 4.694, 16.917], [-4.321, -0.462, 16.929], [-7.643, -7.165, 16.929], [-3.252, -7.68, 16.931], [-6.886, -2.528, 16.93], [-2.141, -0.714, 18.226], [-4.689, -2.792, 18.23], [-2.87, -5.362, 18.22], [-5.439, -7.418, 18.227], [-3.967, 1.863, 18.224], [-6.517, -0.203, 18.223], [-7.26, -4.847, 18.225], [-9.815, -6.903, 18.221], [-8.336, 2.372, 18.219], [-9.08, -2.268, 18.23], [-11.636, -4.326, 18.22], [-5.794, -9.747, 19.528], [-4.331, -0.461, 19.526], [-2.502, -3.043, 19.525], [-5.064, -5.103, 19.531], [-7.624, -7.167, 19.526], [-6.156, 2.12, 19.526], [-6.886, -2.526, 19.528], [-9.448, -4.587, 19.529], [-7.982, 4.7, 19.523], [-8.711, 0.056, 19.524], [-3.244, -7.682, 19.526], [-2.141, -0.717, 20.809], [-4.694, -2.782, 20.813], [-2.874, -5.359, 20.812], [-5.43, -7.424, 20.812], [-3.968, 1.864, 20.813], [-6.521, -0.201, 20.808], [-7.255, -4.843, 20.813], [-9.808, -6.908, 20.81], [-8.343, 2.378, 20.813], [-9.078, -2.265, 20.812], [-11.632, -4.327, 20.813], [-5.792, -9.747, 22.136], [-4.332, -0.461, 22.132], [-2.505, -3.038, 22.136], [-5.067, -5.104, 22.136], [-7.619, -7.166, 22.134], [-6.156, 2.121, 22.136], [-6.889, -2.522, 22.136], [-9.445, -4.587, 22.138], [-7.98, 4.701, 22.134], [-8.715, 0.055, 22.135], [-3.241, -7.682, 22.137], [-5.433, -7.426, 23.397], [-3.969, 1.861, 23.412], [-2.139, -0.718, 23.396], [-4.699, -2.78, 23.402], [-7.259, -4.842, 23.416], [-9.807, -6.909, 23.398], [-6.523, -0.204, 23.4], [-9.081, -2.264, 23.405], [-11.633, -4.329, 23.414], [-8.344, 2.376, 23.411], [-2.877, -5.36, 23.411]]}, "structure_relaxed_in_r2scan": {"lattice_angstrom": [[-8.028, 5.676, 0.0], [-4.014, -11.353, 0.0], [0.31, 2.319, 43.177]], "species": ["Si", "Si", "Si", "Si", "Si", "Si", "Si", "Si", "Si", "Si", "Si", "Si", "Si", "Si", "Si", "Si", "Si", "Si", "Si", "Si", "Si", "Si", "Mo", "Mo", "Mo", "Mo", "Mo", "Mo", "Mo", "Mo", "Mo", "Mo", "Mo", "As", "As", "As", "Al", "Al", "Al", "As", "Al", "As", "Al", "As", "Al", "Al", "Al", "Al", "As", "Al", "As", "As", "As", "As", "As", "Al", "As", "As", "As", "Al", "As", "Al", "Al", "Al", "Al", "Al", "Al", "Al", "Al", "As", "As", "As", "As", "As", "Al", "As", "Al", "As", "Al", "As", "Al", "As", "Al", "As", "Al", "As", "Al", "As", "Al", "As", "Al", "As", "Al", "As", "Al", "As", "Al", "As", "Al", "As", "Al", "As", "Al", "As", "Al", "As", "Al", "As", "Al", "As", "Al", "As", "Al", "As", "Al", "As", "Al", "As", "Al", "As", "Al", "As", "Al", "As", "Al", "As", "Al", "As", "Al", "As", "Al", "As", "Al", "As", "Al", "As", "Al", "As", "Al", "As", "Al", "As", "Al", "As", "As", "As", "As", "As", "As", "Al", "Al", "Al", "Al", "Al", "Al", "Al", "Al", "As", "As", "As", "Al", "As", "Al", "As", "As", "As", "As", "As", "Al", "As", "Al", "Al", "Al", "Al", "As", "Si", "Si", "Si", "Si", "Si", "Si", "Si", "Si", "Si", "Si", "Mo", "Mo", "Mo", "Mo", "Mo", "Mo", "Mo", "Mo", "Mo", "Mo", "Mo", "Si", "Si", "Si", "Si", "Si", "Si", "Si", "Si", "Si", "Si", "Si", "Si", "Si", "Si", "Si", "Si", "Si", "Si", "Si", "Si", "Si", "Si", "Mo", "Mo", "Mo", "Mo", "Mo", "Mo", "Mo", "Mo", "Mo", "Mo", "Mo", "Si", "Si", "Si", "Si", "Si", "Si", "Si", "Si", "Si", "Si", "Si", "Si", "Si", "Si", "Si", "Si", "Si", "Si", "Si", "Si", "Si", "Si", "Mo", "Mo", "Mo", "Mo", "Mo", "Mo", "Mo", "Mo", "Mo", "Mo", "Mo"], "cartesian_positions_angstrom": [[-5.365, -7.408, -18.448], [-4.627, -2.788, -18.446], [-9.014, -2.272, -18.439], [-2.084, -0.725, -18.448], [-3.905, 1.857, -18.441], [-2.82, -5.371, -18.436], [-6.468, -0.215, -18.442], [-8.274, 2.359, -18.441], [-11.566, -4.325, -18.438], [-7.191, -4.847, -18.433], [-9.743, -6.902, -18.44], [-6.814, -2.512, -17.166], [-2.401, -3.018, -17.162], [-5.748, -9.82, -17.149], [-6.058, 2.176, -17.153], [-5.023, -5.105, -17.105], [-9.39, -4.599, -17.113], [-7.554, -7.194, -17.096], [-3.164, -7.691, -17.088], [-4.286, -0.468, -17.095], [-7.927, 4.688, -17.085], [-8.675, 0.066, -17.075], [-5.36, -7.509, -15.888], [-4.609, -2.808, -15.942], [-8.975, -2.349, -15.881], [-2.85, -5.237, -15.853], [-2.093, -0.732, -15.878], [-9.75, -6.917, -15.89], [-3.891, 1.863, -15.882], [-8.251, 2.326, -15.874], [-11.594, -4.307, -15.852], [-6.487, -0.138, -15.863], [-7.194, -4.795, -15.878], [-6.708, -2.494, -14.496], [-2.327, -3.081, -14.394], [-5.11, -5.434, -14.296], [-7.517, -7.05, -14.433], [-3.125, -7.468, -14.377], [-7.947, 4.779, -14.399], [-6.043, 2.101, -14.358], [-4.297, -0.456, -14.396], [-5.77, -9.798, -14.301], [-8.733, -0.19, -14.286], [-9.558, -4.295, -14.178], [-5.905, -8.771, -11.991], [-6.195, -2.479, -12.018], [-9.845, -3.014, -11.947], [-2.103, -2.602, -11.982], [-3.887, -7.398, -11.988], [-5.996, 2.833, -11.978], [-4.117, -1.176, -12.025], [-7.88, -7.29, -12.017], [-7.985, 4.285, -11.999], [-8.246, -1.141, -11.945], [-6.01, -4.215, -10.211], [-3.995, -5.69, -10.17], [-2.091, -4.156, -10.068], [-6.063, 1.454, -9.971], [-9.928, -4.381, -9.956], [-7.917, -5.746, -10.08], [-1.976, 1.326, -9.93], [-7.974, 5.662, -9.986], [-4.065, 0.066, -9.948], [-8.117, 0.127, -9.925], [-6.036, -2.877, -8.082], [-10.026, -2.838, -8.031], [-5.978, -8.507, -8.009], [-2.048, -2.814, -8.013], [-6.002, 2.874, -7.992], [-3.999, -7.057, -8.084], [-7.978, -7.101, -8.029], [-8.031, -1.418, -8.022], [-4.059, -1.424, -8.01], [-8.032, 4.236, -8.002], [-4.014, 0.0, -6.021], [-6.021, -4.257, -6.021], [-8.028, -5.676, -6.021], [-6.021, 1.419, -6.021], [0.0, 0.0, -6.021], [-2.007, -4.257, -6.021], [-4.014, -5.676, -6.021], [-6.021, -9.934, -6.021], [-8.028, 0.0, -6.021], [-10.034, -4.257, -6.021], [-6.021, -8.514, -4.014], [-4.014, -1.419, -4.014], [-6.021, -2.838, -4.014], [-8.028, -7.095, -4.014], [-10.034, -2.838, -4.014], [-8.028, 4.257, -4.014], [-2.007, -2.838, -4.014], [-4.014, -7.095, -4.014], [-6.021, 2.838, -4.014], [-8.028, -1.419, -4.014], [-4.014, -5.676, -2.007], [-2.007, 1.419, -2.007], [-4.014, 0.0, -2.007], [-6.021, -4.257, -2.007], [-8.028, 0.0, -2.007], [-10.034, -4.257, -2.007], [0.0, 0.0, -2.007], [-2.007, -4.257, -2.007], [-8.028, -5.676, -2.007], [-6.021, 1.419, -2.007], [-2.007, -2.838, 0.0], [-4.014, -7.095, 0.0], [-6.021, -8.514, 0.0], [-4.014, -1.419, 0.0], [-6.021, 2.838, 0.0], [-8.028, -1.419, 0.0], [-10.034, -2.838, 0.0], [-8.028, 4.257, 0.0], [-6.021, -2.838, 0.0], [-8.028, -7.095, 0.0], [0.0, 0.0, 2.007], [-2.007, -4.257, 2.007], [-4.014, -5.676, 2.007], [-2.007, 1.419, 2.007], [-8.028, -5.676, 2.007], [-6.021, 1.419, 2.007], [-8.028, 0.0, 2.007], [-10.034, -4.257, 2.007], [-4.014, 0.0, 2.007], [-6.021, -4.257, 2.007], [-10.034, -2.838, 4.014], [-8.028, 4.257, 4.014], [-2.007, -2.838, 4.014], [-4.014, -7.095, 4.014], [-6.021, -2.838, 4.014], [-8.028, -7.095, 4.014], [-6.021, 2.838, 4.014], [-8.028, -1.419, 4.014], [-6.021, -8.514, 4.014], [-4.014, -1.419, 4.014], [-8.028, 0.0, 6.021], [-10.034, -4.257, 6.021], [0.0, 0.0, 6.021], [-2.007, -4.257, 6.021], [-4.014, 0.0, 6.021], [-6.021, -4.257, 6.021], [-8.028, -5.676, 6.021], [-6.021, 1.419, 6.021], [-4.014, -5.676, 6.021], [-2.007, 1.419, 6.021], [-8.05, 4.241, 8.002], [-4.068, -1.428, 8.006], [-7.993, -7.092, 8.032], [-8.041, -1.418, 8.036], [-4.005, -7.053, 8.096], [-6.021, 2.888, 7.979], [-5.989, -8.49, 7.997], [-2.06, -2.821, 8.017], [-10.037, -2.836, 8.034], [-6.044, -2.88, 8.085], [-4.085, 0.099, 9.916], [-8.132, 0.127, 9.953], [-7.998, 5.678, 9.984], [-1.992, 1.344, 9.896], [-6.093, 1.462, 9.938], [-9.954, -4.36, 9.961], [-7.952, -5.735, 10.092], [-2.118, -4.169, 10.067], [-4.008, -5.715, 10.215], [-6.021, -4.23, 10.203], [-8.039, 4.26, 11.974], [-8.28, -1.166, 11.987], [-7.905, -7.34, 11.992], [-4.161, -1.132, 11.988], [-6.048, 2.784, 11.98], [-3.896, -7.484, 12.041], [-2.17, -2.626, 11.988], [-5.945, -8.864, 12.022], [-6.178, -2.542, 12.049], [-9.821, -3.15, 12.07], [-5.023, -5.003, 14.152], [-9.415, -4.418, 14.217], [-8.62, -0.163, 14.265], [-5.804, -9.921, 14.257], [-6.1, 2.028, 14.309], [-4.299, -0.393, 14.308], [-8.057, 4.72, 14.332], [-7.694, -7.16, 14.38], [-3.238, -7.646, 14.398], [-2.461, -3.075, 14.369], [-6.919, -2.622, 14.412], [-3.608, -10.012, 15.621], [-8.312, 2.329, 15.632], [-3.944, 1.868, 15.639], [-2.84, -5.363, 15.624], [-9.836, -6.874, 15.656], [-6.48, -0.208, 15.665], [-7.253, -4.889, 15.628], [-2.155, -0.732, 15.664], [-4.686, -2.797, 15.651], [-9.077, -2.271, 15.688], [-5.434, -7.415, 15.658], [-9.442, -4.598, 16.875], [-6.13, 2.137, 16.886], [-5.787, -9.761, 16.88], [-8.685, 0.045, 16.901], [-2.488, -3.054, 16.898], [-5.043, -5.115, 16.88], [-8.003, 4.665, 16.91], [-4.311, -0.432, 16.922], [-7.638, -7.178, 16.917], [-3.239, -7.683, 16.924], [-6.877, -2.53, 16.922], [-2.136, -0.724, 18.226], [-4.683, -2.803, 18.221], [-2.861, -5.37, 18.214], [-5.429, -7.426, 18.216], [-3.957, 1.86, 18.219], [-6.512, -0.207, 18.227], [-7.247, -4.851, 18.215], [-9.808, -6.908, 18.213], [-8.329, 2.365, 18.211], [-9.071, -2.278, 18.233], [-11.623, -4.336, 18.215], [-5.784, -9.752, 19.518], [-4.322, -0.466, 19.521], [-2.495, -3.05, 19.515], [-5.054, -5.11, 19.521], [-7.613, -7.176, 19.516], [-6.151, 2.115, 19.519], [-6.873, -2.536, 19.517], [-9.438, -4.591, 19.522], [-7.973, 4.695, 19.519], [-8.703, 0.05, 19.527], [-3.238, -7.692, 19.519], [-2.134, -0.725, 20.805], [-4.687, -2.791, 20.807], [-2.867, -5.369, 20.806], [-5.422, -7.43, 20.807], [-3.961, 1.858, 20.805], [-6.514, -0.204, 20.805], [-7.246, -4.853, 20.804], [-9.799, -6.917, 20.805], [-8.338, 2.369, 20.807], [-9.069, -2.272, 20.807], [-11.623, -4.338, 20.806], [-5.784, -9.754, 22.144], [-4.325, -0.468, 22.147], [-2.498, -3.039, 22.149], [-5.057, -5.115, 22.146], [-7.61, -7.175, 22.148], [-6.152, 2.118, 22.147], [-6.877, -2.526, 22.15], [-9.434, -4.596, 22.146], [-7.971, 4.695, 22.146], [-8.706, 0.047, 22.149], [-3.232, -7.693, 22.151], [-5.419, -7.433, 23.415], [-3.956, 1.865, 23.437], [-2.134, -0.727, 23.411], [-4.688, -2.796, 23.424], [-7.249, -4.852, 23.444], [-9.801, -6.921, 23.412], [-6.514, -0.203, 23.414], [-9.069, -2.272, 23.427], [-11.624, -4.334, 23.447], [-8.34, 2.368, 23.445], [-2.869, -5.365, 23.448]]}}], "notes_on_the_results": {"notes": ["the search could add or remove atoms at the chemical potentials given, as if from a reservoir, and the interface energy includes what that gained; had the two crystals been their only source, with pure elements left over, the same cells would give 2.18 J/m², or less if those elements reacted in turn"]}, "run_times": ["structure search with the learned potential PET-MAD, 6 runs (194 to 262 atoms): 909 to 2,166 s each on 16 vCPUs (AMD EPYC).", "r²SCAN relaxation in our DFT code, 3 runs (194 to 212 atoms): 323 to 502 s each on 16 vCPUs (AMD EPYC).", "r²SCAN single point in our DFT code (212 atoms): 778 s on 60 vCPUs (Intel Xeon).", "r²SCAN single point in our DFT code, 2 runs (194 atoms): 225 to 253 s each on 16 vCPUs (AMD EPYC).", "r²SCAN relaxation in our DFT code (262 atoms): 412 s on 60 vCPUs (AMD EPYC).", "r²SCAN single point in our DFT code (262 atoms): 157 s on 60 vCPUs (AMD EPYC)."]}